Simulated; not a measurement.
{"formula": "EuFe4P12", "space_group": "Im-3", "property": "orbital make-up of the electronic states", "method": {"name": "r²SCAN, with Löwdin's projections of the states", "program": "our DFT code", "known_error": "In our tests on 61 crystals, our DFT code and VASP agreed within 0.05 eV on a centre and 1 point on a share nine times in ten, but another choice of orbitals often changes a share by 10 to 60% of itself, and typically moves a centre by 0.1 eV, or by 0.3 for an early metal's d and 0.7 for a metal's p."}, "notes": ["Our DFT code projects the states on free atoms' orbitals, made orthogonal by Löwdin's method, and our own script averages over energy, so counts and shares are approximate.", "A shell's centre is the mean energy of the middle 80% of its filled states, over all its element's atoms, and its marks are the means around their 10% and 90% points. Its count includes its share of the bonds, so a formally empty shell has one too.", "Energies are from the Fermi level, and states are counted down to −12 eV, or −17 for Eu 5d and P 3p. A shell may have gaps between its marks, so its centre is a mean and needn't be a level. Weight in a distant band can pull a mark far out, and the centre too.", "Densities of states are of both spins, and are converged to about 5%, except beside narrow peaks and in dips. Those at the Fermi level are averaged over about 0.1 eV, so beside a steep edge they take in its tail.", "The rest of the states lies in shells that aren't named, such as most elements' outer s, or in no orbital, as between the atoms. Most metals' empty p shells aren't projected on, so their neighbours' counts and shares take in part of that weight.", "The d shell of Eu is wide enough to take in part of the neighbours' states, so its weight in the filled states and at the Fermi level can be too high.", "These states are calculated without spin–orbit coupling, which would split Eu 4f.", "The remaining notes are on the crystal's structure and ground state.", "r²SCAN puts Eu's filled 4f levels too high, which narrows the gap of a compound of divalent Eu or closes it, and its volume can be 5% too small.", "r²SCAN can give a metal moments that are too large, or that the real one lacks, and can choose the wrong order."], "structure": {"cell": {"a": 7.79}, "sites": [["Eu", "2a", 0, 0, 0], ["Fe", "8c", 0.25, 0.25, 0.25], ["P", "24g", 0, 0.1496, 0.3527]], "relaxed_in": "r²SCAN", "starting_structure": "a calculated one from the Materials Project"}, "values": {"filled_shells": {"Eu 5d": {"electrons_per_atom": 2.2, "centre_eV": null, "lower_mark_eV": null, "upper_mark_eV": -0.9}, "Eu 4f": {"electrons_per_atom": 6.7, "centre_eV": -0.79, "lower_mark_eV": -1.1, "upper_mark_eV": -0.5}, "Fe 3d": {"electrons_per_atom": 7.0, "centre_eV": -1.62, "lower_mark_eV": -4.3, "upper_mark_eV": -0.5}, "P 3p": {"electrons_per_atom": 3.4, "centre_eV": -4.01, "lower_mark_eV": -9.2, "upper_mark_eV": -1.1}}, "states_at_the_fermi_level_per_eV_per_atom": 0.22, "mean_states_per_eV_per_atom_in_ranges_from_the_fermi_level": {"−1.5 to 0 eV": 1.18, "−0.3 to 0 eV": 0.37, "0 to 0.3 eV": 0.26, "0 to 1.5 eV": 0.1}, "shares_at_the_fermi_level_percent": {"Fe 3d": 58, "P 3p": 23, "Eu 4f": 12, "Eu 5d": 1, "the rest": 6}, "states_at_the_fermi_level_per_eV_per_atom_of_its_element": {"Eu 5d": 0.054, "Eu 4f": 0.46, "Fe 3d": 0.56, "P 3p": 0.072}}, "ground_state": {"method": "r²SCAN", "program": "our DFT code", "energy_above_hull_meV_per_atom": 0, "magnetic_order": "ferrimagnetic"}, "notes_on_the_results": {"notes": ["Part of Eu 5d lies far down, among the s bands, which pull its lower mark down to −12.3 eV, and can pull its centre too, which comes out at −5.28 eV, so neither is given as a value.", "Within 1.5 eV of the Fermi level the density of states, per eV and atom and averaged over about 0.1 eV, is highest (2.26) at −0.70 eV. It stays above half of that from −1.18 to −0.53 eV. Within 1.5 eV of the Fermi level it is lowest (0.004) at +1.05 eV."]}, "run_times": {"this_property": ["Our DFT code, r²SCAN single point with density of states (17 atoms, 7×7×7 k-mesh, 12×12×12 k-mesh for the density of states, spin-polarised): 53 s on 16 vCPUs (AMD EPYC)."]}}